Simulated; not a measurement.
{"formula": "Sr2EuRuO6", "space_group": "P2_1/c", "property": "magnetic ordering temperature, exchange couplings and magnons", "method": {"name": "r²SCAN+U (U = 5.4 eV on Eu) linear response, with a classical Monte Carlo", "program": "The DFT code and UppASD 6.0.2", "known_error": "Our tests had too few crystals with such spins to give its error."}, "notes": ["The spins are turned slightly, with all the electrons free to relax, and the energy is mapped on E = −Σ J e·e over pairs of unit vectors, so a positive J favours parallel spins.", "The response is on a k-mesh of 64 points, with 212 empty bands and a smearing of 0.05 eV.", "Moments on 4d and 5d elements, here Ru, often shrink when they're turned far, which this model leaves out. Of the insulators on which we first tested this response against measurement, only one had such spins.", "The Curie–Weiss temperature is much rougher than an ordering temperature, and can have the wrong sign where couplings compete.", "With a U the couplings and magnons may still be too strong. Classical spins order too low, which can hide that in the temperature.", "An element's sites are numbered as they come in the structure.", "The remaining notes are on the crystal's structure and ground state.", "r²SCAN puts Eu's filled 4f levels too high, which narrows the gap of a compound of divalent Eu or closes it, and its volume can be 5% too small. It also binds trivalent Eu too weakly, by about 0.6 eV for each Eu atom beyond its usual error, in our test against measurement.", "Beside the open 4f shell of trivalent Ce, Eu or Yb, the gap in r²SCAN usually opens at the 4f levels, and was 4 to 8 times too narrow in our tests on five oxides.", "r²SCAN can choose the wrong magnetic order, or give one to a crystal that really has none."], "caution": "Some of these results are doubtful; see the notes after them.", "values": {"neel_temperature_K": null}, "structure": {"cell": {"a": 5.786, "b": 5.887, "c": 9.987, "beta": 124.62}, "sites": [["Sr", "4e", 0.2614, 0.0408, 0.7508], ["Eu", "2a", 0, 0, 0], ["Ru", "2d", 0.5, 0, 0.5], ["O", "4e", 0.191, 0.0223, 0.2695], ["O", "4e", 0.272, 0.6929, 0.0412], ["O", "4e", 0.3543, 0.2301, 0.0444]], "relaxed_in": "r²SCAN", "starting_structure": "a calculated one from the Open Quantum Materials Database"}, "ground_state": {"method": "r²SCAN", "program": "dft", "energy_above_hull_meV_per_atom": 0, "magnetic_order": "antiferromagnetic"}, "notes_on_the_results": {"notes": ["None of the figures below is given as a value, since its Eu has the moment of the trivalent ion, whose real orbital moment cancels its spin, so that the real crystal may lack the model's spins on Eu.", "In this calculation it is an insulator. Its spins are Eu 5.99 and Ru 2.91 μB, with what they induce around them. The moments on O2 (0.13 μB) and O3 (0.12 μB) count as induced, and not as spins.", "The chief couplings in meV, each with the first atom's number of such neighbours and how their spins lie: Eu–Ru −0.51 (2 at 4.11 Å, parallel), −3.39 (2 at 4.13 Å, opposed), −1.33 (2 at 4.13 Å, opposed); Ru–Ru −3.96 (6 at 5.79 Å, 67% opposed), −3.02 (4 at 5.85 Å, opposed), −4.97 (2 at 5.89 Å, parallel).", "All of one atom's couplings add up to: Eu +8.22, Ru +19.8 meV. In such a sum each counts as positive where it favours this order. The model fades them out between 7 and 14 Å, and each sum is of the faded ones, though the chief couplings are given whole. In the model, parallel spins lie 24 meV per spin above this order, with the structure held.", "In the model this order is stable against every small turn, so no spiral, canting or other order lies lower.", "In a classical Monte Carlo (UppASD) it orders at 26 K, against 69 K in mean field. Couplings that oppose this order cancel 42% of those that favour it. The Monte Carlo's figure is sensitive to errors in that share. The Curie–Weiss temperature is −67 K.", "Magnons, by UppASD's linear spin-wave theory without anisotropy: their band is 25 meV wide, and long waves travel at 2.1 km/s in the fastest direction and 0.71 in the slowest.", "In our tests this response put near neighbours' couplings up to about 4 meV too far in favour of the order that it started from. With couplings as weak as these, that can decide whether the order is stable, and raise its temperature and its magnons' energies and speeds.", "With the same couplings, quantum spins that all had one S would have mean-field and Curie–Weiss temperatures (S + 1)/S times as large as these classical ones. But the model's moments differ in size, and if the real spins do too, no such factor holds.", "The remaining notes are on the crystal's structure and ground state.", "Its Eu has a moment of about 6 μB, which marks it as trivalent, or nearly so. The real trivalent ion has no moment in its ground state, since its orbital moment, which is left out here, cancels its spin. r²SCAN also puts its one empty majority-spin 4f level at or just above the Fermi level, which closes any real gap or makes it far too narrow.", "The ground state leaves out spin–orbit coupling, which is strong on Ru, and can change or remove the moments, and with them the order and any gap."]}, "run_times": {"this_property": ["r²SCAN+U single point (20 atoms, 60 k-points, spin-polarised, light settings): 14 s on 16 vCPUs (AMD EPYC).", "r²SCAN+U single point with exchange couplings (20 atoms, 64 k-points, spin-polarised): 8.4 min on 16 vCPUs (AMD EPYC).", "UppASD, classical Heisenberg Monte Carlo temperature scan with the model's ground state and spin waves (4 spins and 340 couplings per cell, supercells of some thousands of spins): 20 s on 16 vCPUs (AMD EPYC).", "Together these used 2.4 vCPU-hours."]}}